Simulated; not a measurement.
{"formula": "CaIn2HfO6", "space_group": "R3", "property": "Bader charges", "method": {"name": "r²SCAN, with Bader's analysis of the density", "program": "our DFT code", "known_error": "In our tests on over 100 crystals, our DFT code's and VASP's mean charges of an element differed by 0.01 e in the median, and by about 0.3 e at most, in perchlorates, where our DFT code's match a calculation with all the electrons."}, "notes": ["A Bader charge is not an oxidation state: in a salt it's usually smaller, and in an alloy it also counts how the atoms share the space.", "Our own script averages the atoms' charges, and gives any maximum of the density on a bond between two like atoms of a non-metal or metalloid to those atoms.", "The values leave out spin–orbit coupling.", "The remaining notes are on the crystal's structure and ground state.", "The gap in r²SCAN is typically 20 to 30% too narrow, by our tests."], "structure": {"cell": {"a": 5.548, "c": 14.742}, "sites": [["Ca", "3a", 0, 0, 0], ["In", "3a", 0, 0, 0.2171], ["In", "3a", 0, 0, 0.7197], ["Hf", "3a", 0, 0, 0.5096], ["O", "9b", 0.0146, 0.3564, 0.7832], ["O", "9b", 0.0657, 0.6916, 0.2761]], "relaxed_in": "r²SCAN", "starting_structure": "a calculated one from the Alexandria database"}, "values": {"mean_charges_e": {"Ca": 1.6, "In": 1.94, "Hf": 2.7, "O": -1.36}, "mean_basin_volumes_Å3": {"Ca": 11.6, "In": 12.2, "Hf": 10.3, "O": 14.1}}, "ground_state": {"method": "r²SCAN", "program": "our DFT code", "energy_above_hull_meV_per_atom": 67, "magnetic_order": "none"}, "run_times": {"this_property": ["Our DFT code, r²SCAN single point with Bader charges (10 atoms, 7×7×7 k-mesh): 19 s on 4 vCPUs (AMD EPYC)."]}}